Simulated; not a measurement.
{"formula": "Ti3SiO", "space_group": "Cmcm", "property": "surface energy and work function", "of": {"face": "(0 1 0)", "termination": "half a plane of O, with Ti at 0.52 Å beneath it as cut"}, "method": {"name": "r²SCAN on a slab", "program": "dft", "known_error": "In our r²SCAN tests, work functions were 0.2 eV too low on average and up to 0.7 (37 faces of 16 crystals), and five elements' mean surface energies within 21% of measurement; compounds' are untested."}, "notes": ["The surface stress is rough: in our test on one face of a metal, it went from 0.8 to 1.9 N/m with the mesh and the thickness.", "The cut leaves half of one plane on each side, and a face that ends in a whole plane can have very different values.", "The cut breaks 40.0 Ti–Ti (2.96 to 2.98 Å) and 24.0 Ti–O (2.05 to 2.17 Å) bonds per nm², for the two new faces together.", "The slab is bare and stoichiometric. A learned potential (PET-OMat) chose its cut and starting positions, from which r²SCAN relaxed it. A reconstruction may have been missed, and no other thickness was tried."], "structure": {"cell": {"a": 3.15, "b": 10.365, "c": 7.94}, "sites": [["Ti", "4c", 0, 0.05, 0.25], ["Ti", "8f", 0, 0.3618, 0.0512], ["Si", "4c", 0, 0.7412, 0.25], ["O", "4a", 0, 0, 0]], "relaxed_in": "r²SCAN", "starting_structure": "a calculated one from the Alexandria database", "slab": {"atoms": 60, "thickness_A": 15.5, "surface_cell": {"a": 6.3, "b": 7.94, "gamma": 90.0}}}, "values": {"surface_energy_J_per_m2": 2.03, "work_function_eV": 3.76, "tensile_surface_stress_averaged_over_directions_N_per_m": -0.4, "outer_atoms_move_out_from_slab_middle_A": {"O": -0.19}}, "ground_state": {"method": "r²SCAN", "program": "dft", "energy_above_hull_meV_per_atom": 0, "magnetic_order": "none"}, "notes_on_the_results": {"notes": ["Another cut of this face gives 2.35 J/m², as the mean of its two sides."]}, "run_times": {"this_property": ["The learned potential PET-OMat, first guess at the structure, which DFT may not use (10 atoms): 15 s on 4 vCPUs (AMD EPYC).", "The learned potential PET-OMat, screening and relaxations of candidate slabs, 3 runs (at most 112 atoms): from 41 s (1 face) to 3.6 min (13 faces) on 16 vCPUs (AMD EPYC), summing to 5.8 min.", "r²SCAN relaxation in a fixed cell, 2 runs (30 k-points, cell with vacuum, 5 steps): 45 s (50 atoms) and 93 s (60 atoms) on 16 vCPUs.", "r²SCAN single point, 3 runs: from 67 s (20 atoms, 819 k-points) to 2.2 min (50 atoms, 56 k-points, cell with vacuum) on 4 vCPUs (Intel Xeon), summing to 4.6 min.", "r²SCAN single point (60 atoms, 63 k-points, cell with vacuum): 76 s on 16 vCPUs (AMD EPYC).", "r²SCAN relaxation in a fixed cell, 2 runs (cell with vacuum, 5 steps): 49 s (30 atoms, 60 k-points) and 56 s (20 atoms, 84 k-points) on 16 vCPUs.", "r²SCAN single point, 4 runs: from 15 s (10 atoms, 1,638 k-points) to 46 s (30 atoms, 126 k-points, cell with vacuum) on 16 vCPUs (AMD EPYC), summing to 2.1 min.", "Together these used 3.9 vCPU-hours.", "These runs were for 4 cuts of its faces together."]}}